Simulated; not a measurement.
{"formula": "Ag2Ga", "space_group": "Cmcm", "property": "Bader charges", "method": {"name": "r²SCAN, with Bader's analysis of the density", "program": "our DFT code", "known_error": "In our tests on over 100 crystals, our DFT code's and VASP's mean charges of an element differed by 0.01 e in the median, and by about 0.3 e at most, in perchlorates, where our DFT code's match a calculation with all the electrons."}, "notes": ["A Bader charge is not an oxidation state: in a salt it's usually smaller, and in an alloy it also counts how the atoms share the space.", "Our own script averages the atoms' charges, and gives any maximum of the density on a bond between two like atoms of a non-metal or metalloid to those atoms.", "Electrons between the atoms, as in an electride, count as an atom's unless the density has a maximum there."], "caution": "The crystal's structure or ground state is in some doubt; see the notes after the results.", "structure": {"cell": {"a": 8.639, "b": 5.002, "c": 4.692}, "sites": [["Ag", "8g", 0.1648, 0.1763, 0.25], ["Ga", "4c", 0, 0.6724, 0.25]], "relaxed_in": "r²SCAN", "starting_structure": "a calculated one from the Alexandria database"}, "values": {"mean_charges_e": {"Ag": -0.1, "Ga": 0.21}, "mean_basin_volumes_Å3": {"Ag": 17.5, "Ga": 15.7}}, "ground_state": {"method": "r²SCAN", "program": "our DFT code", "energy_above_hull_meV_per_atom": 24, "magnetic_order": "none"}, "notes_on_the_results": {"notes": ["The remaining notes are on the crystal's structure and ground state.", "Another structure of this formula, one from the Materials Project in space group P-62m, lies 23 meV per atom below the crystal."]}, "run_times": {"this_property": ["Our DFT code, r²SCAN single point with Bader charges (6 atoms, 900 k-points): 28 s on 4 vCPUs (Intel Xeon)."]}}